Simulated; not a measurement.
{"formula": "SrMgAg2Au4", "space_group": "R-3m", "property": "plasma frequency and Fermi velocity", "method": {"name": "r²SCAN", "program": "The DFT code and BoltzTraP2 26.3.1", "known_error": "In our tests on 28 metals, its plasma frequencies missed the measured ones by 13% in the median and were mostly too high, most of all in the magnets Fe and FeSn, at 1.7 and 2.6 times the measured."}, "notes": ["BoltzTraP2 interpolated the bands from 1008 irreducible k-points. The sums over the Fermi surface are at 300 K, without spin–orbit coupling. The plasma frequency is Drude's, unscreened. All electrons are taken to have one mean free path λ, which isn't calculated. Correlations that make electrons heavier are left out."], "values": {"plasma_frequency_eV": 5.66, "rms_fermi_velocity_1e5_m_per_s": 8.84, "resistivity_times_mean_free_path_1e-16_ohm_m2": 14.3, "lowest_plasma_frequency_eV": 4.4, "highest_plasma_frequency_eV": 6.19, "resistivity_times_mean_free_path_along_best_axis_1e-16_ohm_m2": 12.3, "resistivity_times_mean_free_path_along_worst_axis_1e-16_ohm_m2": 21.2}, "structure": {"cell": {"a": 4.668, "c": 26.431}, "sites": [["Sr", "3a", 0, 0, 0], ["Mg", "3b", 0, 0, 0.5], ["Ag", "6c", 0, 0, 0.2399], ["Au", "6c", 0, 0, 0.1283], ["Au", "6c", 0, 0, 0.3994]], "relaxed_in": "r²SCAN", "starting_structure": "a calculated one from the Alexandria database"}, "ground_state": {"method": "r²SCAN", "program": "dft", "energy_above_hull_meV_per_atom": 97, "magnetic_order": "none"}, "notes_on_the_results": {"notes": ["The plasma frequency is 6.19 eV in the ab plane and 4.40 along c, with a root mean square of 5.66. On their own k-mesh, these sums have 0.33 states per eV and atom at the Fermi level.", "The resistivity times λ is 12.3 × 10⁻¹⁶ Ω m² in the ab plane and 21.2 along c, with a harmonic mean of 14.3."]}, "run_times": {"this_property": ["r²SCAN single point with band energies (8 atoms, 338 k-points, bands at 58 k-points): 12 s on 4 vCPUs (AMD EPYC).", "r²SCAN single point with band energies, 6 runs (8 atoms, 338 k-points): from 10 s (bands at 144 k-points) to 38 s (bands at 396 k-points) on 16 vCPUs, summing to 1.9 min.", "BoltzTraP2, band interpolation and Boltzmann transport, 4 runs (8 atoms, 4 bands): from 9 s (58 irreducible k-points) to 18 s (1,008 irreducible k-points) on 4 vCPUs (AMD EPYC), summing to 51 s.", "Together these used 35 vCPU-minutes."]}}